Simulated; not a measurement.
{"formula": "Sr2ScPt3As4", "space_group": "P-4m2", "property": "optical response and colour of a metal", "method": {"name": "r²SCAN", "program": "dft", "known_error": "In our tests on 21 metals, its reflectance near 633 nm missed the measured one by 4 percentage points in the median, but by 19 to 28 in copper, TiN and AuAl₂, and in an earlier test by 38 in VN."}, "notes": ["The spectrum is that of independent particles, without local fields or spin–orbit coupling. The free electrons' damping isn't calculated, but taken as 0.1 eV. The transitions between bands are smeared by 0.1 eV, and their lifetimes, which would smooth peaks and dips, are left out.", "A reflectance is a flat surface's at normal incidence, and the colour is that of its mirror reflection in daylight. They and ε are means over polarisations. The film is free-standing and has that mean ε, and the sunlight is AM1.5G. The sphere is far smaller than the wavelength, and a value for a range is a mean over photon energy. The dip is the lowest clear local minimum from 390 to 750 nm, and its place is only rough.", "The lowest plasmon is taken as the first energy at which ε₁ rises through zero with an ε₂ under 2, or under 5 if that zero is sharp. The strongest peak of energy loss can lie far higher. Over 8 eV ε₁ often grazes zero, so the plasmon can be many eV wide, and another zero could have counted. Its energy hasn't been tested against measurement."], "values": {"unscreened_plasma_energy_of_free_electrons_eV": 3.01, "least_unscreened_plasma_energy_over_polarisations_eV": 1.21, "polarisation_of_plasmon_and_onset": "across c", "lowest_plasmon_eV": 13.79, "interband_onset_eV": null, "reflectance_percent": {"450 nm": 38, "550 nm": 39, "633 nm": 36, "650 nm": 36}, "permittivity_at_633_nm": {"ε1": 6.1, "ε2": 9.7}, "dip_in_reflectance": {"wavelength_nm": 670, "reflectance_percent": 36}, "interband_ε2": {"0.5 eV": 47, "0.75 eV": 28, "1 eV": 16, "1.25 eV": 12, "1.5 eV": 10, "2 eV": 9.8, "3 eV": 12, "5 eV": 7.3}, "colour_CIELAB": {"L*": 68, "a*": -2, "b*": 0, "C*": 2}, "sunlight_absorbed_by_an_opaque_piece_percent": 53, "daylight_through_a_10_nm_film_percent": 37, "width_of_hyperbolic_range_eV": 0.0, "absorption_of_a_small_sphere_in_water_um2_per_um3": {"400 to 700 nm": 15, "700 to 1350 nm": 9.7}, "mean_interband_ε2_from_800_to_2500_nm": 21}, "structure": {"cell": {"a": 4.447, "c": 10.515}, "sites": [["Sr", "2g", 0, 0.5, 0.2669], ["Sc", "1a", 0, 0, 0], ["Pt", "1b", 0.5, 0.5, 0], ["Pt", "2g", 0, 0.5, 0.6106], ["As", "1c", 0.5, 0.5, 0.5], ["As", "1d", 0, 0, 0.5], ["As", "2g", 0, 0.5, 0.8575]], "relaxed_in": "r²SCAN", "starting_structure": "a calculated one from the Alexandria database"}, "ground_state": {"method": "r²SCAN", "program": "dft", "energy_above_hull_meV_per_atom": 104, "magnetic_order": "none"}, "notes_on_the_results": {"notes": ["The free electrons' plasma energy is 3.01 eV (3.6 across c and 1.2 along c). The plasmon is given for light polarised across c, where the crystal conducts best. That polarisation's ε₁ first rises through zero at 1.63 eV, but with an ε₂ of 9.7 that is too damped to count as a plasmon. The lowest zero that is sharp, or has little loss, is the plasmon at 13.79 eV.", "Up to 8 eV, the mean ε₂ of the transitions between bands has a local peak of 12 at 3.0 eV. For light polarised across c, the ε₂ of the transitions between bands is already over 1 at 0.3 eV, the lowest energy that is looked at, so no onset is given. A clear window, in which it stays under 1 just above the plasmon, is looked for only where the plasmon lies under 5 eV.", "The absorption of a small sphere of it in water has no strong, clear peak between 0.5 and 5 eV, but rises to 45 μm² per μm³ by 5 eV. The sphere's plasmon needs ε₁ near −3.5 and a small ε₂.", "From 0.3 eV, the lowest energy that is looked at, to 1.62 eV, ε₁ is negative for one polarisation and positive for another, and that is the widest of several such stretches. But to count as hyperbolic it has to be larger in size than ε₂ in both, and no such range is 0.05 eV wide. Within that stretch it comes nearest at 1.29 eV, where ε is −5.4 + 11i across c and 5.6 + 12i along c."]}, "run_times": {"this_property": ["r²SCAN single point with independent-particle optics (10 atoms, 294 k-points, 147-point k-mesh for the optics, 163 bands, k·p interpolation between the k-points): 2.3 min on 4 vCPUs (Intel Xeon)."]}}